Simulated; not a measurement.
{"formula": "C14H18N2O3S", "space_group": "P-1", "property": "band gap", "method": {"name": "HSE06, without phonons or spin–orbit coupling, but for the values that name the coupling", "program": "dft", "known_error": ""}, "notes": ["Coordinates of k are in the reciprocal axes of the conventional cell."], "caution": "The crystal's structure or ground state is in some doubt; see the notes after the results.", "values": {"band_gap_eV": 3.6, "gap_type": "indirect, but nearly direct", "valence_top_at": "zone-boundary point k = (0.5, −0.5, 0)", "conduction_bottom_at": "Γ", "least_direct_gap_eV": 3.61, "least_direct_gap_at": "Γ", "band_gap_with_spin_orbit_eV": 3.6}, "structure": {"cell": {"a": 8.192, "b": 9.231, "c": 10.967, "alpha": 111.65, "beta": 106.3, "gamma": 98.25}, "sites": [["C", "2i", 0.018, 0.2539, 0.2134], ["C", "2i", 0.0192, 0.268, 0.8274], ["C", "2i", 0.123, 0.9013, 0.8401], ["C", "2i", 0.0928, 0.3489, 0.3724], ["C", "2i", 0.1684, 0.4086, 0.8696], ["C", "2i", 0.2132, 0.9471, 0.3634], ["C", "2i", 0.2294, 0.5068, 0.4163], ["C", "2i", 0.2501, 0.5189, 1.0112], ["C", "2i", 0.2299, 0.434, 0.7705], ["C", "2i", 0.2688, 0.0317, 0.5209], ["C", "2i", 0.3637, 0.1, 0.0661], ["C", "2i", 0.3869, 0.6537, 0.052], ["C", "2i", 0.3693, 0.5664, 0.8108], ["C", "2i", 0.4471, 0.6795, 0.9521], ["H", "2i", -0.0155, 0.3729, 0.4098], ["H", "2i", 0.0354, 0.6719, 0.8372], ["H", "2i", 0.124, 0.2227, 0.1746], ["H", "2i", 0.171, 0.5817, 0.369], ["H", "2i", 0.1741, 0.0247, 0.3128], ["H", "2i", 0.182, 0.9038, 0.036], ["H", "2i", 0.161, 0.0713, 0.5511], ["H", "2i", 0.1524, 0.275, 0.4204], ["H", "2i", 0.2036, 0.4981, 0.0882], ["H", "2i", 0.1687, 0.3481, 0.6608], ["H", "2i", 0.3174, 0.9032, 0.3301], ["H", "2i", 0.2828, 0.5791, 0.5301], ["H", "2i", 0.3395, 0.1286, 0.8914], ["H", "2i", 0.3403, 0.4822, 0.3827], ["H", "2i", 0.3089, 0.9531, 0.5706], ["H", "2i", 0.3806, 0.1384, 0.5615], ["H", "2i", 0.4484, 0.7414, 0.1615], ["H", "2i", 0.4188, 0.5827, 0.7342], ["O", "2i", 0.026, 0.7721, 0.0901], ["O", "2i", 0.0629, 0.8089, 0.3121], ["O", "2i", 0.1509, 0.9661, 0.7658], ["N", "2i", 0.2185, 0.9654, 0.9832], ["N", "2i", 0.4117, 0.1837, -0.0023], ["S", "2i", 0.4627, 0.1374, 0.2339]], "relaxed_in": "r²SCAN+rVV10", "starting_structure": "a measured one from the Crystallography Open Database"}, "ground_state": {"method": "r²SCAN+rVV10", "program": "dft", "energy_above_hull_meV_per_atom": 151, "band_gap_eV": 2.75, "magnetic_order": "none"}, "notes_on_the_results": {"notes": ["Spin–orbit coupling doesn't change the gap in r²SCAN on this structure, and so is taken not to change HSE06's.", "The remaining notes are on the crystal's structure and ground state.", "The crystal's relaxation moved far from the starting structure.", "Its cell's b ends 7% shorter than in the measured structure from which it began. The calculation leaves out thermal and zero-point expansion."]}, "run_times": {"this_property": ["HSE06 single point with band energies (76 atoms, 12 k-points, bands at 4 k-points): 33 s on 32 vCPUs (Intel Xeon).", "r²SCAN single point, 2 runs (76 atoms): 10 s (18 k-points) and 43 s (72 k-points) on 16 vCPUs (Intel Xeon).", "r²SCAN single point with band energies, 2 runs (76 atoms, 18 k-points): 19 s (bands at 77 k-points) and 22 s (bands at 15 k-points) on 16 vCPUs.", "r²SCAN+SOC single point with band energies (76 atoms, 18 k-points, with a search for the band edges over many further k-points): 52 s on 16 vCPUs (Intel Xeon).", "Together these used 57 vCPU-minutes.", "Of these, the runs added for a study of the band edges with spin–orbit coupling (methods run: r²SCAN, r²SCAN+SOC) used 39 vCPU-minutes.", "A calculation may also rest on runs that weren't added for it."]}}